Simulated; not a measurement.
{"fragment": "H2", "formula": "H2", "covered_by": "O*, 12 in the cell, or 10.7 a nm²", "face": "Mo(110)", "about": "Part of a network of reactions for the thermal atomic layer deposition of Mo on itself. The slab was cut from the crystal at rev-vdW-DF2's lattice (a = 3.149 Å), and is 6.7 Å thick, with its lowest 50% of atoms held. In rev-vdW-DF2's tests of this slab with Cl, CO and an adatom, a finer k-mesh than the energies' moved an energy of adsorption by up to 0.03 eV (1.5%), a wider cell (where the site was the same) by 0.02 eV (0.8%), and more held layers by 0.02 eV (0.9%), where the percentages are of those energies' mean size. ", "method": "Plane-wave PAW DFT in our DFT code. rev-vdW-DF2 made the structures and vibrations, from starts that learned potentials proposed, and r²SCAN+rVV10, optB88-vdW and RPBE are single points on those structures. optB88-vdW is close kin to rev-vdW-DF2, so their agreement shows little. RPBE has no dispersion, so it binds large fragments too weakly, to the slab and to each other. A star marks what is adsorbed. Energies are electronic, with no zero-point energy unless they say so. PET-MAD ran with D3 dispersion. The slab is Mo64, with its lowest 32 atoms held, in a cell of 1.12 nm² by 22.5 Å, with a dipole correction. Its k-mesh is 2×2 shifted for structures and 3×3 for energies, which are extrapolated from a Gaussian smearing of 0.2 eV. Each energy had a search for lower electronic states. rev-vdW-DF2's also tested for a magnet, and the other methods have spin only where it found one. In a bond or a structure the slab's atoms are marked (s) and the layer's (l), and z is from the slab's highest atom under the layer alone. Atoms count as bonded within 1.22 times the sum of their covalent radii plus 0.1 Å, and hollows of different stacking aren't told apart. Wavenumbers are with the slab held still, so by the reduced mass the stretch of a bond to one of its atoms is too low, by up to about half where that atom is much the lighter. The layer is held still too, so the stretch of a heavy atom's bond to one of its light atoms can be several times too low. The layer's copies are spectators, and whatever the equation names is added to them. Every structure has that same count, which stay whole on the slab but are arranged anew, and its energy is taken against the layer alone, as its own search arranged it, which needn't be the lowest way. What is added can squeeze the spectators into the rest of a small cell, which can cost more than on a wide face at this coverage. Only a metal atom that is added, bare or in a complex, may bond to spectators, and not if one of its ligands is their like. Any other bond to one counts as another species, and so as another step. Whether such a layer would form, or last at a process's temperature, isn't tested here.", "the_layer_alone_in_rev-vdW-DF2": {"copies_by_their_bonds": {"O to 3 Mo": 11, "O to 4 Mo": 1}}, "known_errors": ["Against 9 binding energies of H, O and small molecules on Ru, Rh and Ir, derived from measurements, the mean absolute error was 0.33 eV (29% of the mean size) in rev-vdW-DF2, 0.49 (43%) in r²SCAN+rVV10, 0.33 (29%) in optB88-vdW and 0.29 (25%) in RPBE. In rev-vdW-DF2, all of them were too strong. RPBE's error is mostly that of NH₃ and two alkanes, which it binds too weakly or not at all. In rev-vdW-DF2, 7 differences between them of over 0.2 eV (0.61 on average) were 25% off, and 100% had the right sign. So rev-vdW-DF2 missed our pass mark (0.2 eV and 25%, with differences under 50% off and 85% right in sign). Trends between faces are barely tested. No measured case had a halogen, a precursor or a large ligand, or was on Mo or a compound.", "That check is of clean faces. Among spectators only two values were checked, water's binding among O on Ru and CO's barrier to burning among O on Rh (with 0.44 of a layer, against the measured 0.5), and the mean absolute error was 0.18 eV (20% of the mean size) in rev-vdW-DF2, 0.33 (37%) in r²SCAN+rVV10, 0.18 (21%) in optB88-vdW and 0.27 (30%) in RPBE. These are too few for a pass.", "A lower arrangement may exist. A fragment that is no step's reactant has seldom had such a start.", "Of 161 random states and tops on covered faces, a search twice as long from another seed found one lower by over 0.1 eV for 29 (18%), by 1.12 eV at most, and only a higher one for 25. It found one for 1 of the 2 that had none.", "In 14 random cases with no spin in the narrower cells, VASP's r²SCAN+rVV10 gave the saddles' heights over their two ends within 0.008 eV of this program's on average (1.0% of their mean size), and 0.04 eV at worst."], "search": "The learned potential PET-MAD relaxed 56 starts, and then 32 changes to the lowest. The starts brought the free molecule down onto the layer or into a hole in it, or took its poses from the clean face, so a lower form may lie behind a barrier. Another learned potential relaxed the lowest again. DFT relaxed 5 of the proposed structures.", "reaction": "H2(g) → H2*", "its_energy_eV": {"covered": {"rev-vdW-DF2": -0.26, "r²SCAN+rVV10": -0.36, "optB88-vdW": -0.19, "RPBE": 0.01, "range": "0.37 eV, 180% of their mean size (0.17 eV without RPBE)", "signs": "too near zero to tell"}, "clean": {"rev-vdW-DF2": -0.4, "r²SCAN+rVV10": -0.49, "optB88-vdW": -0.35, "RPBE": -0.21}}, "rise_from_the_clean_face_eV": {"rev-vdW-DF2": 0.14, "r²SCAN+rVV10": 0.13, "optB88-vdW": 0.16, "RPBE": 0.22, "range": "0.09 eV, 55% of their mean size (0.03 eV without RPBE)", "signs": "agree"}, "entrance": "PET-MAD pressed the molecule through the layer onto the slab and lifted it off in several ways, and DFT relaxed only the highest point of the lowest one or two, with the height of its centre held and springs that keep its bonds from stretching far, which can raise it. A point whose layer then moved by over 0.8 Å is passed over, so the easiest way in may be lower. It lay 3.1 Å from the slab, and at -0.06 eV against the free molecule in rev-vdW-DF2. So no clear barrier over the gas was seen, but the potential may hide one further in. The layer moved by up to 0.5 Å in that relaxation, so a point further in may lie higher.", "in_rev-vdW-DF2": {"bonded": "H to 1 Mo (×2)", "bonded_on_the_clean_face": "H to 1 Mo (×2)", "bonds_to_the_slab_Å": {"H1–Mo(s)": [1.95], "H2–Mo(s)": [1.95]}, "own_bonds_Å": {"H1–H2": 0.84}, "bader_charge_e": -0.07, "bader_charges_e": {"H1": -0.03, "H2": -0.04}, "work_function_eV": {"the_layer_alone": 5.94, "with_it": 5.85}, "wavenumbers_cm-1": "315 381 412 771 1350 2989", "to_the_nearest_spectators_Å": ["H1–O(l) 2.73", "H1–O(l) 3.03", "H2–O(l) 3.18"], "structure_Å": "H1 0.00 0.00 1.70; H2 0.53 0.64 1.71; Mo(s) -0.13 0.66 -0.13; O(l) -1.79 1.88 0.87; O(l) -0.61 -2.90 1.05; O(l) 3.15 2.31 1.02"}, "doubts": ["Some of these results are doubtful; see the notes after them."], "notes_on_the_results": {"doubts": ["On PET-MAD 17 of 40 starts of H2* on the clean face broke up, so it may split as it lands. Its state is only the lowest that stayed whole."]}, "run_times": ["a search for a fragment's layers with the learned potential PET-MAD (89 atoms): 1,288 s on 16 vCPUs (AMD EPYC).", "anneals by molecular dynamics, and relaxations with a learned potential, and not DFT (76 atoms): 125 s on one shared H100.", "relaxations with a learned potential, and not DFT, 2 runs (76 to 78 atoms): 2 s each on one shared H100.", "rev-vdW-DF2 relaxation of a slab in our DFT code, 10 runs (76 to 78 atoms): 40 to 181 s each on 16 vCPUs (AMD EPYC, Intel Xeon).", "rev-vdW-DF2 single point on a slab in our DFT code, with a search for lower electronic states, 4 runs (76 to 78 atoms): 17 to 592 s each on 16 vCPUs (AMD EPYC).", "a search for a fragment's poses with the learned potential PET-MAD (66 atoms): 113 s on 16 vCPUs (AMD EPYC).", "a search for a fragment's poses among spectators with the learned potential PET-MAD (78 atoms): 198 s on 16 vCPUs (AMD EPYC).", "r²SCAN+rVV10 single point on a slab in our DFT code, with a search for lower electronic states, 3 runs (76 to 78 atoms): 117 to 253 s each on 16 vCPUs (AMD EPYC).", "optB88-vdW single point on a slab in our DFT code, with a search for lower electronic states, 3 runs (76 to 78 atoms): 35 to 60 s each on 16 vCPUs (AMD EPYC).", "RPBE single point on a slab in our DFT code, with a search for lower electronic states, 3 runs (76 to 78 atoms): 31 to 65 s each on 16 vCPUs (AMD EPYC).", "rev-vdW-DF2 force constants of an adsorbate by finite differences in our DFT code (78 atoms): 225 s on 16 vCPUs (AMD EPYC).", "rev-vdW-DF2 relaxation with a molecule's height held in our DFT code, with the learned potential PET-MAD choosing the steps, 2 runs (78 atoms): 90 to 105 s each on 16 vCPUs (AMD EPYC)."]}